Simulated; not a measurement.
{"material": "amorphous In₆₂Zn₂₅Si₁₃ oxide", "nominal_atomic_percent": {"In": 25.41, "O": 59.02, "Si": 5.33, "Zn": 10.25}, "how_its_cells_were_made": "The learned potential PET-MAD-S 1.6 cooled 6 melts of about 101 atoms (starting temperature 3000 to 3600 K) at 66 to 220 K/ps, with its pressure corrected to DFT's, to 45% of their starting temperature, and then to 300 K in a few ps. VASP, in r²SCAN+rVV10 without spin, then relaxed each glass's atoms and volume at 0 K. Springs kept the hot anions from pairing. So fast a quench leaves more disorder than a real glass has, and the composition may really crystallise or unmix.", "cell": "Number 4 of 6. One cell's values scatter about the glass's.", "atoms_in_the_cell": {"In": 26, "O": 59, "Si": 5, "Zn": 10}, "structure": {"method": "A learned potential's quench, last relaxed in r²SCAN+rVV10 by our DFT code.", "cubic_cell_side_angstrom": 10.864, "positions_angstrom": {"In": [[6.98, 2.64, 7.8], [5.76, 10.59, 7.67], [3.95, 7.94, 6.71], [7.29, 4.39, 0.23], [6.8, 5.7, 5.67], [0.05, 10.3, 10.73], [0.14, 5.22, 10.65], [9.68, 7.28, 5.59], [10.79, 2.08, 7.9], [9.01, 5.14, 8.23], [3.43, 10.74, 4.89], [5.03, 6.16, 2.89], [9.8, 3.88, 5.23], [5.84, 2.53, 4.79], [5.12, 1.54, 10.34], [0.33, 7.43, 2.09], [8.76, 9.79, 2.65], [4.14, 3.16, 2.03], [4.86, 4.91, 8.32], [2.7, 3.51, 5.02], [0.66, 1.3, 2.99], [6.81, 9.03, 5.03], [3.14, 2.14, 7.76], [1.3, 5.14, 7.43], [8.42, 7.87, 0.01], [0.6, 10.29, 6.02]], "O": [[5.04, 9.64, 5.8], [6.94, 0.98, 9.2], [7.4, 9.35, 7.27], [10.4, 5.51, 1.89], [1.36, 3.74, 0.68], [3.58, 5.88, 9.67], [6.86, 5.74, 1.78], [10.47, 3.12, 3.38], [3.82, 5.29, 1.43], [5.41, 6.56, 7.17], [3.89, 1.8, 5.64], [0.58, 7.5, 4.22], [3.92, 7.8, 0.77], [3.14, 7.39, 3.54], [9.72, 8.63, 9.41], [4.93, 2.89, 8.66], [0.75, 1.19, 0.84], [6.71, 1.11, 6.23], [5.7, 3.13, 0.66], [5.37, 1.45, 2.94], [2.35, 2.63, 3.14], [8.57, 2.75, 0.7], [1.45, 10.75, 4.21], [4.1, 0.51, 8.73], [0.82, 3.2, 6.15], [7.92, 2.77, 4.31], [1.56, 0.77, 7.33], [8.62, 5.62, 4.51], [8.11, 6.67, 7.07], [4.03, 10.11, 2.95], [1.64, 6.56, 0.56], [1.0, 9.29, 1.54], [6.68, 10.01, 3.07], [10.7, 8.58, 7.04], [1.68, 2.25, 9.37], [8.98, 5.84, 10.33], [7.05, 4.5, 8.98], [10.42, 5.55, 6.44], [6.07, 3.95, 6.37], [3.12, 4.2, 7.12], [5.41, 10.61, 0.74], [9.08, 7.82, 1.98], [6.63, 7.89, 10.03], [9.87, 0.65, 9.25], [8.81, 8.92, 4.64], [2.4, 6.66, 6.08], [9.74, 0.49, 6.51], [6.02, 7.15, 4.42], [10.8, 4.14, 8.86], [4.69, 4.18, 3.88], [8.88, 10.2, 0.6], [2.54, 9.44, 6.37], [3.28, 1.89, 0.55], [1.28, 9.27, 9.26], [1.77, 5.17, 4.07], [9.47, 0.69, 3.36], [4.53, 8.9, 8.52], [8.94, 3.19, 7.15], [0.64, 6.67, 8.8]], "Si": [[2.0, 6.72, 4.5], [5.4, 10.78, 2.37], [1.77, 2.27, 0.1], [0.22, 8.21, 8.6], [3.25, 6.35, 0.3]], "Zn": [[5.02, 8.86, 10.43], [8.52, 1.11, 5.21], [8.94, 10.28, 8.0], [2.71, 10.11, 8.3], [8.73, 2.48, 2.56], [0.95, 4.25, 2.55], [6.8, 7.67, 8.16], [8.58, 5.92, 2.61], [2.85, 8.88, 2.07], [8.41, 1.09, 10.57]]}}, "density": {"method": "The volume that VASP's r²SCAN+rVV10 gave after the learned potential's quench.", "known_error": "It was 4% from the measured density (root mean square) in 45 oxide glasses and dense films.", "g_per_cm3": 6.12}, "thermal_conductivity": {"method": "Calculated by the harmonic theory of Allen and Feldman, in r²SCAN+rVV10 without spin, by our plane-wave PAW DFT code. That relaxed the cell's atoms again at its volume, to 0.003 eV/Å, and found its force constants by perturbation theory, at 500 eV and Γ. They were interpolated to 4×4×4 wavevectors, with the long-ranged forces of the Born charges. A mode's diffusivity sums its couplings to the others by the heat flux, and we gave that sum's delta function a Gaussian's standard deviation of 1 meV, which is four spacings of the lower half of the modes. The modes have Bose–Einstein statistics, and the structure is frozen at every temperature. Anharmonicity, the long free paths of sound waves, any electrons' heat and a film's interfaces are left out.", "known_error": "It usually reads low, and it failed its check on films. For about 55 bulk oxide glasses at room temperature, it gave a median 0.8 of the measured value, and 0.65 to 1.1 for eight in ten. About a quarter of those were measured as diffusivities, which we multiplied by our own heat capacities. For 19 oxide and nitride films the median was 0.8 too, but that range was 0.5 to 1.6, and it predicted the changes between one laboratory's films no better than assuming none. In–Zn and In–Ga–Zn oxides read 0.45 to 0.75, and no oxide of Hf or Zr could be checked. Other temperatures are nearly unchecked, and the cold values can be much lower still, as Si₃N₄'s was at 100 K.", "at_300_k_w_per_m_k": 0.75, "along_x_y_and_z_at_300_k_w_per_m_k": [0.758, 0.729, 0.761], "by_temperature_w_per_m_k": {"100 K": 0.437, "150 K": 0.565, "200 K": 0.652, "250 K": 0.71, "300 K": 0.75, "400 K": 0.798, "500 K": 0.825, "600 K": 0.84}}, "dielectric_response": {"method": "Perturbation theory in r²SCAN+rVV10 by our DFT code, on a shifted 2×2×2 mesh, with the ions' part from the harmonic modes at Γ. One soft mode can dominate that part in a cell.", "known_error": "These weren't themselves checked against measurements. In 356 oxide cells both constants were a median 2% above those of a method in VASP, whose static constant erred by about 25% against measured oxides. That one was 1.6 to 1.8 times too high for five of nine films with much La or Zr, and only 0.4 to 0.6 of the four highest measured constants, those of Nb₂O₅, SrTa₂O₆, LaLuO₃ and a bismuth borate.", "electronic_dielectric_constant": 4.06, "static_dielectric_constant": 11.9, "mean_born_charges_e": {"In": 3.22, "O": -2.06, "Si": 3.29, "Zn": 2.14}}, "notes_on_the_results": {"remarks": ["1 of the 6 melts showed Bragg peaks at first, and ended amorphous only when cooled again, faster."]}, "run_times": ["r²SCAN+rVV10 relaxation, perturbation theory with a field and Allen–Feldman sums in our DFT code (100 atoms): 579 s on 16 vCPUs (AMD EPYC)."]}